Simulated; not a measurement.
{"formula": "Cd2ZrF8·6H2O", "space_group": "C2/c", "property": "phonon spectrum", "method": {"name": "harmonic phonons by finite displacements in r²SCAN+rVV10", "program": "The DFT code for the forces and phonopy 4.13 for the interpolation, with our own scripts for the force constants and sums", "known_error": "In our tests of r²SCAN on insulators without moments, the highest optical frequency at Γ, without any longitudinal shift, was typically 1.3% from the measured one (91 crystals) and the entropy at 298 K 1.2% (62), with nine in ten within about 6 and 4%, but one soft polar mode was 30% too low."}, "notes": ["The force constants are from frozen waves at 6 distinct wavevectors, on a superlattice that is at least 14 Å across.", "The LO–TO splitting is from Born charges and ε∞ found by perturbation theory with r²SCAN.", "The optical frequencies at Γ are without the shift of the longitudinal modes.", "The sums over the modes are given whether or not the crystal survives to each temperature, and leave out anharmonicity and thermal expansion.", "An instability between the calculated wavevectors could be missed, as could a weak one to a uniform strain.", "The Debye temperature is that of a Debye spectrum with the same mean frequency, and can lie far from the usual one, which rests on the sound waves.", "The dispersion's lines are in the reciprocal axes of the conventional cell, and run from Γ up to the wave that doubles the primitive cell. A point with * is interpolated, which is least sure for the lowest branches, and can make a real mode imaginary. At ζ = 0 the longitudinal modes have their shift for that direction. Only the lowest and the highest modes are listed, and … stands for the rest.", "Wavevectors q are in the reciprocal axes of the conventional cell.", "The remaining notes are on the crystal's structure and ground state.", "The gap in r²SCAN+rVV10 is typically 20 to 30% too narrow, by our tests."], "values": {"has_imaginary_modes": false, "highest_frequency_cm-1": 3486, "optical_frequencies_at_gamma_cm-1": [37, 40, 65, 69, 70, 74, 79, 86, 89, 89, 92, 93, 95, 103, 108, 112, 114, 115, 124, 125, 129, 140, 144, 148, 150, 152, 155, 160, 161, 163, 168, 169, 173, 175, 206, 209, 213, 213, 213, 218, 223, 233, 235, 240, 241, 247, 248, 254, 255, 259, 259, 265, 265, 265, 270, 278, 285, 288, 290, 292, 292, 294, 304, 305, 305, 313, 316, 318, 324, 324, 339, 340, 345, 355, 355, 356, 360, 366, 369, 378, 384, 384, 387, 389, 394, 394, 395, 406, 410, 412, 416, 416, 424, 430, 433, 434, 458, 514, 515, 535, 538, 570, 572, 620, 624, 642, 642, 702, 708, 709, 710, 730, 745, 763, 764, 769, 802, 820, 828, 828, 831, 836, 837, 849, 853, 864, 873, 876, 880, 880, 889, 913, 926, 949, 950, 1611, 1618, 1623, 1624, 1635, 1638, 1653, 1656, 1681, 1685, 1693, 1697, 3288, 3288, 3298, 3307, 3312, 3320, 3329, 3339, 3352, 3355, 3356, 3359, 3393, 3394, 3406, 3416, 3419, 3424, 3430, 3431, 3433, 3437, 3444, 3478], "highest_longitudinal_frequency_at_gamma_cm-1": 3486, "frequencies_at_zone_boundary_cm-1": {"q = (0, 0, 1/2)": [24, 24, 29, 29, 58, 58, 67, 67, 75, 75, 83, 83, 88, 88, 97, 97, 109, 109, 113, 113, 114, 114, 131, 131, 142, 142, 148, 148, 157, 157, 159, 159, 167, 167, 171, 171, 192, 192, 212, 212, 214, 214, 224, 224, 236, 236, 244, 244, 247, 247, 251, 251, 259, 259, 267, 267, 272, 272, 281, 281, 289, 289, 290, 290, 303, 303, 305, 305, 313, 313, 320, 320, 332, 332, 342, 342, 353, 353, 363, 363, 376, 376, 379, 379, 387, 387, 390, 390, 398, 398, 410, 410, 416, 416, 422, 422, 434, 434, 462, 462, 515, 515, 537, 537, 571, 571, 622, 622, 642, 642, 704, 704, 710, 710, 741, 741, 763, 763, 799, 799, 825, 825, 831, 831, 836, 836, 851, 851, 872, 872, 878, 878, 885, 885, 920, 920, 950, 950, 1617, 1617, 1623, 1623, 1636, 1636, 1655, 1655, 1683, 1683, 1695, 1695, 3288, 3288, 3306, 3306, 3318, 3318, 3335, 3335, 3355, 3355, 3357, 3357, 3393, 3393, 3417, 3417, 3427, 3427, 3431, 3431, 3438, 3438, 3477, 3477], "q = (1/2, 1/2, 1/2)": [42, 48, 50, 58, 59, 62, 64, 65, 69, 69, 78, 84, 89, 92, 105, 106, 109, 111, 116, 118, 120, 124, 127, 133, 138, 138, 141, 143, 147, 150, 162, 167, 169, 170, 172, 174, 182, 199, 207, 208, 212, 214, 222, 227, 229, 231, 232, 233, 242, 244, 248, 252, 262, 263, 267, 270, 274, 278, 278, 282, 285, 290, 291, 298, 299, 303, 307, 308, 314, 315, 322, 324, 329, 333, 338, 343, 350, 356, 360, 362, 366, 372, 381, 382, 383, 390, 393, 393, 401, 401, 404, 407, 413, 418, 423, 430, 433, 436, 454, 464, 512, 518, 533, 543, 564, 574, 620, 630, 634, 640, 690, 701, 714, 727, 749, 751, 758, 766, 785, 795, 819, 827, 834, 834, 842, 847, 849, 858, 862, 869, 876, 879, 880, 892, 916, 927, 947, 951, 1616, 1617, 1619, 1624, 1636, 1639, 1653, 1655, 1681, 1686, 1692, 1698, 3288, 3291, 3299, 3309, 3316, 3319, 3333, 3341, 3351, 3355, 3359, 3382, 3393, 3405, 3411, 3412, 3417, 3424, 3429, 3429, 3432, 3445, 3455, 3471], "q = (1, 0, 1/2)": [42, 42, 56, 56, 60, 60, 66, 66, 73, 73, 83, 83, 90, 90, 105, 105, 109, 109, 116, 116, 123, 123, 129, 129, 136, 136, 139, 139, 150, 150, 163, 163, 168, 168, 185, 185, 190, 190, 204, 204, 212, 212, 228, 228, 232, 232, 234, 234, 242, 242, 248, 248, 257, 257, 273, 273, 274, 274, 286, 286, 289, 289, 293, 293, 298, 298, 304, 304, 313, 313, 321, 321, 326, 326, 342, 342, 350, 350, 366, 366, 373, 373, 380, 380, 388, 388, 396, 396, 402, 402, 413, 413, 425, 425, 431, 431, 435, 435, 440, 440, 512, 512, 530, 530, 571, 571, 622, 622, 649, 649, 693, 693, 733, 733, 753, 753, 766, 766, 797, 797, 813, 813, 822, 822, 845, 845, 860, 860, 866, 866, 877, 877, 877, 877, 924, 924, 949, 949, 1616, 1616, 1624, 1624, 1635, 1635, 1654, 1654, 1682, 1682, 1694, 1694, 3290, 3290, 3309, 3309, 3317, 3317, 3333, 3333, 3350, 3350, 3365, 3365, 3398, 3398, 3414, 3414, 3421, 3421, 3426, 3426, 3453, 3453, 3456, 3456], "q = (1, 0, 0)": [45, 49, 53, 56, 57, 62, 65, 66, 70, 73, 81, 83, 86, 90, 105, 106, 107, 111, 114, 119, 123, 124, 127, 132, 133, 136, 137, 140, 149, 154, 161, 166, 167, 168, 184, 185, 192, 192, 202, 204, 206, 213, 227, 228, 228, 232, 233, 235, 243, 244, 250, 250, 251, 261, 266, 273, 277, 282, 284, 285, 286, 289, 294, 296, 297, 301, 305, 309, 311, 315, 317, 322, 322, 326, 336, 339, 350, 358, 363, 367, 370, 375, 378, 382, 388, 393, 393, 397, 404, 406, 407, 409, 420, 426, 430, 431, 433, 436, 444, 444, 510, 513, 530, 532, 571, 571, 619, 624, 647, 650, 688, 704, 717, 746, 750, 758, 763, 764, 790, 800, 815, 815, 823, 825, 837, 853, 857, 861, 862, 868, 874, 876, 878, 879, 920, 930, 944, 952, 1616, 1616, 1623, 1624, 1633, 1638, 1652, 1656, 1681, 1684, 1691, 1696, 3289, 3290, 3307, 3312, 3318, 3318, 3328, 3340, 3349, 3350, 3359, 3369, 3393, 3410, 3410, 3414, 3417, 3420, 3422, 3433, 3451, 3454, 3455, 3458], "q = (1/2, 1/2, 0)": [46, 51, 52, 53, 55, 61, 61, 70, 71, 73, 74, 86, 91, 92, 102, 103, 108, 110, 115, 120, 122, 124, 130, 135, 137, 138, 140, 142, 145, 151, 161, 165, 167, 168, 174, 175, 184, 195, 205, 209, 212, 215, 223, 228, 228, 229, 235, 236, 240, 249, 250, 256, 260, 264, 266, 268, 275, 276, 280, 280, 288, 289, 293, 295, 298, 299, 305, 312, 317, 320, 320, 322, 328, 330, 339, 343, 351, 351, 359, 361, 371, 374, 379, 379, 386, 389, 393, 394, 399, 402, 405, 412, 412, 420, 429, 432, 433, 437, 453, 455, 514, 516, 534, 543, 564, 574, 620, 629, 635, 640, 692, 694, 714, 733, 748, 751, 759, 761, 789, 807, 815, 818, 826, 841, 842, 847, 849, 856, 861, 870, 878, 878, 883, 890, 920, 923, 949, 950, 1616, 1616, 1619, 1625, 1636, 1640, 1652, 1656, 1682, 1684, 1694, 1697, 3288, 3291, 3298, 3309, 3314, 3326, 3329, 3345, 3351, 3356, 3358, 3373, 3394, 3402, 3411, 3414, 3414, 3427, 3428, 3429, 3437, 3446, 3464, 3464]}, "dispersion_cm-1": {"(ζ, 0, 0)": {"ζ = 0": [0, 0, 0, 37, 40, 65, 69, 70, 74, 79, 87, 89, 89, 92, 93, 95, 103, "…", 3433, 3437, 3441, 3478, 3479], "ζ = 1/2*": [35, 37, 50, 54, 60, 60, 65, 68, 68, 73, 77, 81, 88, 90, 95, "…", 3430, 3446, 3448, 3462, 3470], "ζ = 1": [45, 49, 53, 56, 57, 62, 65, 66, 70, 73, 81, 83, 86, 90, 105, "…", 3433, 3451, 3454, 3455, 3458]}, "(0, ζ, 0)": {"ζ = 0": [0, 0, 0, 37, 40, 65, 69, 70, 74, 79, 86, 89, 89, 92, 93, 95, 103, "…", 3431, 3437, 3440, 3444, 3485], "ζ = 1/2*": [41, 46, 54, 59, 61, 61, 68, 69, 71, 71, 79, 84, 90, 92, 94, "…", 3435, 3442, 3446, 3454, 3465], "ζ = 1": [45, 49, 53, 56, 57, 62, 65, 66, 70, 73, 81, 83, 86, 90, 105, "…", 3433, 3451, 3454, 3455, 3458]}, "(0, 0, ζ)": {"ζ = 0": [0, 0, 0, 37, 40, 66, 69, 70, 74, 79, 86, 89, 92, 93, 95, 95, 103, "…", 3433, 3437, 3439, 3476, 3478], "ζ = 1/4*": [14, 14, 32, 34, 36, 67, 67, 70, 74, 80, 83, 86, 90, 90, 94, "…", 3433, 3437, 3438, 3476, 3478], "ζ = 1/2": [24, 24, 29, 29, 58, 58, 67, 67, 75, 75, 83, 83, 88, 88, 97, 97, 109, 109, 113, 113, 115, 115, 131, 131, 142, 142, 148, 148, 157, 157, "…", 3417, 3417, 3427, 3427, 3431, 3431, 3438, 3438, 3477, 3477]}}, "density_of_states": {"bin_width_cm-1": 200, "percent_of_modes": [22, 29, 10, 8, 11, 0, 0, 0, 7, 0, 0, 0, 0, 0, 0, 0, 8, 6]}, "mean_frequency_cm-1": 886, "mean_frequency_by_element_cm-1": {"Cd": 123, "Zr": 247, "O": 425, "H": 1699, "F": 282}, "debye_temperature_of_the_mean_frequency_K": 1699, "widest_gap_cm-1": 1587, "branch_groups": [{"branches": 100, "range_cm-1": [0, 472], "kinetic_energy_percent": {"F": 46, "O": 32, "Cd": 12}}, {"branches": 2, "range_cm-1": [510, 518], "kinetic_energy_percent": {"F": 88}}, {"branches": 2, "range_cm-1": [530, 543], "kinetic_energy_percent": {"H": 90}}, {"branches": 2, "range_cm-1": [564, 575], "kinetic_energy_percent": {"H": 95}}, {"branches": 4, "range_cm-1": [618, 650], "kinetic_energy_percent": {"H": 94}}, {"branches": 24, "range_cm-1": [687, 896], "kinetic_energy_percent": {"H": 94}}, {"branches": 2, "range_cm-1": [913, 930], "kinetic_energy_percent": {"H": 98}}, {"branches": 2, "range_cm-1": [944, 952], "kinetic_energy_percent": {"H": 95}}, {"branches": 4, "range_cm-1": [1611, 1625], "kinetic_energy_percent": {"H": 94}}, {"branches": 2, "range_cm-1": [1633, 1640], "kinetic_energy_percent": {"H": 94}}, {"branches": 2, "range_cm-1": [1652, 1656], "kinetic_energy_percent": {"H": 94}}, {"branches": 4, "range_cm-1": [1681, 1700], "kinetic_energy_percent": {"H": 94}}, {"branches": 2, "range_cm-1": [3287, 3291], "kinetic_energy_percent": {"H": 94}}, {"branches": 22, "range_cm-1": [3298, 3486], "kinetic_energy_percent": {"H": 94}}], "zero_point_energy_meV_per_atom": 164.7, "vibrational_free_energy_meV_per_atom": {"50 K": 164, "100 K": 163, "200 K": 155, "298 K": 141, "600 K": 71, "1000 K": -67}, "vibrational_entropy_J_per_K_mol_atoms": {"50 K": 1.5, "100 K": 4.6, "200 K": 10.8, "298 K": 16.1, "600 K": 27.8, "1000 K": 37.9}, "isochoric_heat_capacity_J_per_K_mol_atoms": {"50 K": 2.7, "100 K": 6.5, "200 K": 11.7, "298 K": 14.6, "600 K": 18.6, "1000 K": 20.8}, "isochoric_specific_heat_at_298_K_J_per_g_K": 0.736, "mean_on_site_force_constant_N_per_m": {"Cd": 163, "Zr": 446, "O": 563, "H": 255, "F": 108}, "rms_displacement_along_one_axis_at_298_K_Å": {"Cd": 0.111, "Zr": 0.091, "O": 0.132, "H": 0.176, "F": 0.133}, "rms_displacement_along_one_axis_at_0_K_Å": {"Cd": 0.042, "Zr": 0.036, "O": 0.07, "H": 0.136, "F": 0.067}, "rms_displacement_by_axis_at_298_K_Å": {"Cd": {"a": 0.104, "b": 0.111, "c": 0.119}, "Zr": {"a": 0.084, "b": 0.089, "c": 0.099}, "O": {"a": 0.138, "b": 0.131, "c": 0.124}, "H": {"a": 0.179, "b": 0.178, "c": 0.168}, "F": {"a": 0.128, "b": 0.128, "c": 0.15}}}, "structure": {"cell": {"a": 11.388, "b": 8.15, "c": 12.602, "beta": 111.48}, "sites": [["Cd", "8f", 0.1767, 0.1189, 0.213], ["Zr", "4e", 0, 0.7644, 0.25], ["O", "8f", 0.0316, 0.3094, 0.1004], ["O", "8f", 0.1886, 0.2278, 0.3759], ["O", "8f", 0.2019, 0.0232, 0.0545], ["H", "8f", 0.0468, 0.3178, 0.0285], ["H", "8f", 0.0556, 0.4157, 0.1398], ["H", "8f", 0.1098, 0.2459, 0.3894], ["H", "8f", 0.1325, 0.0307, 0.98], ["H", "8f", 0.2253, 0.4169, 0.9507], ["H", "8f", 0.2366, 0.33, 0.4015], ["F", "8f", 0.0092, 0.0311, 0.8567], ["F", "8f", 0.0905, 0.3191, 0.9182], ["F", "8f", 0.1096, 0.4318, 0.7275], ["F", "8f", 0.1876, 0.1479, 0.7868]], "relaxed_in": "r²SCAN+rVV10", "starting_structure": "a calculated one from the Materials Project"}, "ground_state": {"method": "r²SCAN+rVV10", "program": "dft", "energy_above_hull_meV_per_atom": 0, "magnetic_order": "none"}, "notes_on_the_results": {"notes": ["The zone's boundary is listed only where a wave doubles the cell. The softest mode there has 41% of its kinetic energy on Cd, 27% on F, 15% on Zr and 15% on O."]}, "run_times": {"this_property": ["r²SCAN+rVV10 single point, 395 runs: from 10 s (58 atoms, 24 k-points) to 96 s (116 atoms, 12 k-points) on 16 vCPUs, summing to 3.9 h.", "r²SCAN DFPT permittivity and Born charges with their ground state (58 atoms, 24 k-points, further k-points of its own for the field's response): 61 s on 16 vCPUs (Intel Xeon).", "phonopy, phonon spectrum and thermal properties from given force constants (58 atoms): 31 s on 4 vCPUs (AMD EPYC).", "phonopy, phonon density of states from given force constants (58 atoms): 11 s on 4 vCPUs (AMD EPYC).", "phonopy, phonon dispersion from given force constants (58 atoms): 3 s on 4 vCPUs (AMD EPYC).", "Together these used 63 vCPU-hours."]}}